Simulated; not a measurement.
{"formula": "SrRuO3", "space_group": "Pnma", "property": "dilute substitutional solute", "of": {"solute": "Hf"}, "method": {"name": "r²SCAN supercell, relaxed in a fixed cell and corrected for its strain", "program": "dft", "known_error": "In pure non-magnetic metals, plain r²SCAN missed 22 measured heats of solution by 0.13 eV on average and up to 0.5, 32 changes of volume by 0.6 Å³ and up to 3.8, with transition metals' the worst, and 18 bindings with a vacancy by 0.07 eV and up to 0.2, and all three heats at saturation were 0.3 to 0.7 eV too high; no compound was checked; no magnet was checked in this functional."}, "notes": ["One atom of Hf took the place of one of Ru or Sr or O in a ferromagnetic supercell of 80 atoms that repeats every 11.1 Å, and the atoms were relaxed in the fixed cell. Each of four unlike sites was calculated.", "No site between the atoms was calculated. Each relaxation kept its starting symmetry, so a lower form with less would have been missed. Zero-point motion and the entropy of vibrations are left out.", "An element's sites are numbered in the order in which the structure lists them.", "The remaining notes are on the crystal's structure and ground state.", "Without a U, r²SCAN can turn an insulating oxide or halide with moments into a metal.", "r²SCAN can give a metal moments that are too large, or that the real one lacks, and can choose the wrong order."], "caution": "The crystal's structure or ground state is in some doubt; see the notes after the results.", "values": {"replaces": "Ru", "heat_of_solution_from_its_element_eV": -9.24, "chemical_potential_of_the_replaced_atom_for_that_heat_from_its_element_eV": -1.27, "heat_of_solution_at_saturation_eV": 0.02, "change_of_volume_Å3_per_solute_atom": 7.3}, "structure": {"cell": {"a": 5.544, "b": 7.846, "c": 5.579}, "sites": [["Sr", "4c", 0.0231, 0.25, 0.4966], ["Ru", "4a", 0, 0, 0], ["O", "4c", 0.4957, 0.25, 0.5564], ["O", "8d", 0.2208, 0.5294, 0.721]], "relaxed_in": "r²SCAN", "starting_structure": "a calculated one from the Materials Project"}, "ground_state": {"method": "r²SCAN", "program": "dft", "energy_above_hull_meV_per_atom": 0, "magnetic_order": "ferromagnetic"}, "notes_on_the_results": {"notes": ["Its heat of solution on Ru is −9.24 eV, counted from hcp Hf (space group P6_3/mmc), so dissolving it gives off heat. That is for the growth of the host that favours the solute most, with a chemical potential, counted from the element at 0 K, of −1.27 eV for Ru, in equilibrium with solid Sr₅Ru₄O₁₅ (structure by analogy). It would be −6.11 eV on Sr, 2.11 eV on O1 and 2.41 eV on O2, in the growth that favours each. So those differences aren't site preferences. In a growth in which the host is poorest in Ru, the Hf prefers the site of Ru to that of Sr by 3.13 eV. In a growth in which the host is poorest in Sr, the Hf prefers the site of Ru to that of Sr by 3.13 eV. In a growth in which the host is poorest in O, the Hf prefers the site of Ru to that of Sr by 3.08 eV. At saturation the heat on Ru is 0.02 eV, with chemical potentials, counted from the elements at 0 K, of −8.00 eV for Hf and 0.00 eV for Ru, in equilibrium with solid SrHfO₃ from the Materials Project. With little or no cost even then, it may dissolve far beyond the dilute limit, or form a compound that isn't listed.", "Relaxing moves the nearest atoms: 6 O by 0.05 Å outwards on average. By the cell's stress and the host's bulk modulus, each atom of Hf would swell the crystal by 7.3 Å³, or 60% of a mean atom's volume. For the fixed cell's strain, 0.02 eV has been taken off its energy there. The Hf has next to no moment. It changes the crystal's net moment by −2.00 μB.", "With the Hf on O1, a check fails. Of the 35 atoms over 5.0 Å away, it moves 1 by more than the 0.5 Å that is allowed. The largest such move is O's 0.70 Å, so the supercell may be too small for it, or the crystal unstable. That bears on no value, but does on any figure above for that site or pair.", "The remaining notes are on the crystal's structure and ground state.", "The ground state leaves out spin–orbit coupling, which is strong on Ru, and can change or remove the moments, and with them the order and any gap."]}, "run_times": {"this_property": ["Choice of a supercell: 3 s on 16 vCPUs (AMD EPYC).", "r²SCAN single point (20 atoms, 576 k-points, spin-polarised): 87 s on 4 vCPUs (Intel Xeon 6975P-C).", "r²SCAN single point, 6 runs (spin-polarised): from 32 s (20 atoms, 576 k-points) to 10 min (80 atoms, 144 k-points) on 16 vCPUs (AMD EPYC), summing to 32 min.", "r²SCAN single point (80 atoms, 144 k-points, spin-polarised): 9.6 min on 32 vCPUs (AMD EPYC).", "r²SCAN relaxation in a fixed cell, 8 runs (80 atoms, 16 k-points, spin-polarised): from 81 s (5 steps) to 5.5 min (21 steps) on 16 vCPUs, summing to 23 min.", "Together these used 20 vCPU-hours.", "Its runs, timed or not, include those on the perfect crystal, but not any shared ones behind its elements' energies and its competing phases."]}}